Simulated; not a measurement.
{"formula": "Sr2CoRh2", "space_group": "Immm", "property": "orbital make-up of the electronic states", "method": {"name": "r²SCAN, with Löwdin's projections of the states", "program": "our DFT code", "known_error": "In our tests on 61 crystals, our DFT code and VASP agreed within 0.05 eV on a centre and 1 point on a share nine times in ten, but another choice of orbitals often changes a share by 10 to 60% of itself, and typically moves a centre by 0.1 eV, or by 0.3 for an early metal's d and 0.7 for a metal's p."}, "notes": ["Our DFT code projects the states on free atoms' orbitals, made orthogonal by Löwdin's method, and our own script averages over energy, so counts and shares are approximate.", "A shell's centre is the mean energy of the middle 80% of its filled states, over all its element's atoms, and its marks are the means around their 10% and 90% points. Its count includes its share of the bonds, so a formally empty shell has one too.", "Energies are from the Fermi level, and states are counted down to −12 eV. A shell may have gaps between its marks, so its centre is a mean and needn't be a level. Weight in a distant band can pull a mark far out, and the centre too.", "Densities of states are of both spins, and are converged to about 5%, except beside narrow peaks and in dips. Those at the Fermi level are averaged over about 0.1 eV, so beside a steep edge they take in its tail.", "The rest of the states lies in shells that aren't named, such as most elements' outer s, or in no orbital, as between the atoms. Most metals' empty p shells aren't projected on, so their neighbours' counts and shares take in part of that weight.", "The empty d shell of Sr is projected on for the shares, and not for the counts.", "The d shell of Sr is wide enough to take in part of the neighbours' states, so its weight at the Fermi level can be too high.", "The remaining notes are on the crystal's structure and ground state.", "r²SCAN puts the magnetic metals Cr, Fe and Co too low in energy beside many of their compounds, so one that has been made can seem unstable, most of all where that element is among its competing phases.", "r²SCAN can give a metal moments that are too large, or that the real one lacks, and can choose the wrong order."], "caution": "The crystal's structure or ground state is in some doubt; see the notes after the results.", "values": {"filled_shells": {"Co 3d": {"electrons_per_atom": 7.6, "centre_eV": -2.58, "lower_mark_eV": -4.0, "upper_mark_eV": -0.7}, "Rh 4d": {"electrons_per_atom": 8.7, "centre_eV": -2.0, "lower_mark_eV": -3.4, "upper_mark_eV": -0.7}}, "states_at_the_fermi_level_per_eV_per_atom": 0.57, "mean_states_per_eV_per_atom_in_ranges_from_the_fermi_level": {"−1.5 to 0 eV": 1.14, "−0.3 to 0 eV": 0.71, "0 to 0.3 eV": 0.5, "0 to 1.5 eV": 0.67}, "shares_at_the_fermi_level_percent": {"Rh 4d": 52, "Co 3d": 16, "Sr 4d": 15, "the rest": 17}, "states_at_the_fermi_level_per_eV_per_atom_of_its_element": {"Sr 4d": 0.22, "Co 3d": 0.45, "Rh 4d": 0.75}}, "structure": {"cell": {"a": 4.213, "b": 5.504, "c": 9.493}, "sites": [["Sr", "4i", 0, 0, 0.3013], ["Co", "2b", 0, 0.5, 0.5], ["Rh", "4g", 0, 0.2542, 0]], "relaxed_in": "r²SCAN", "starting_structure": "a calculated one from the Alexandria database"}, "ground_state": {"method": "r²SCAN", "program": "our DFT code", "energy_above_hull_meV_per_atom": 52, "magnetic_order": "antiferromagnetic"}, "notes_on_the_results": {"notes": ["Within 1.5 eV of the Fermi level the density of states, per eV and atom and averaged over about 0.1 eV, is highest (2.21) at the lower end of that range. Within 1.5 eV of the Fermi level it is lowest (0.47) at +0.15 eV.", "The remaining notes are on the crystal's structure and ground state.", "In its magnetic order, a distortion shifts atoms by up to 0.01 Å, which is averaged out in the structure that is given."]}, "run_times": {"this_property": ["Our DFT code, r²SCAN single point with density of states, 2 runs (20 atoms, 150 k-points, 810-point k-mesh for the density of states, spin-polarised): 15 to 17 min each on 16 vCPUs (AMD EPYC).", "Of these, the runs added for the analysis of the shells (methods run: r²SCAN) used 4.0 vCPU-hours.", "Of these, the runs added for the analysis of the Fermi level (methods run: r²SCAN) used 4.4 vCPU-hours.", "A calculation may also rest on runs that weren't added for it."]}}